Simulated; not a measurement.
{"formula": "Mn2Al3Si2", "space_group": "Cm", "property": "plasma frequency and Fermi velocity", "method": {"name": "r²SCAN", "program": "The DFT code and BoltzTraP2 26.3.1", "known_error": "In our tests on 28 metals, its plasma frequencies missed the measured ones by 13% in the median and were mostly too high, most of all in the magnets Fe and FeSn, at 1.7 and 2.6 times the measured."}, "notes": ["BoltzTraP2 interpolated the bands from 617 irreducible k-points. The sums over the Fermi surface are at 300 K, without spin–orbit coupling, averaged over magnetic domains. The plasma frequency is Drude's, unscreened. All electrons are taken to have one mean free path λ, which isn't calculated. Correlations that make electrons heavier are left out.", "These are the figures of the magnetic order that is given, and can change much with that order."], "caution": "The crystal's structure or ground state is in some doubt; see the notes after the results.", "values": {"plasma_frequency_eV": 1.68, "rms_fermi_velocity_1e5_m_per_s": 2.32, "resistivity_times_mean_free_path_1e-16_ohm_m2": 43.0, "lowest_plasma_frequency_eV": 1.17, "highest_plasma_frequency_eV": 2.21, "resistivity_times_mean_free_path_along_best_axis_1e-16_ohm_m2": 27.6, "resistivity_times_mean_free_path_along_worst_axis_1e-16_ohm_m2": 73.9}, "structure": {"cell": {"a": 8.225, "b": 3.015, "c": 8.224, "beta": 115.28}, "sites": [["Mn", "2a", 0, 0, 0], ["Mn", "2a", 0.2867, 0, 0.3581], ["Al", "2a", 0.0542, 0, 0.501], ["Al", "2a", 0.2314, 0, 0.8737], ["Al", "2a", 0.4214, 0, 0.7005], ["Si", "2a", 0.5326, 0, 0.2431], ["Si", "2a", 0.7586, 0, 0.127]], "relaxed_in": "r²SCAN", "starting_structure": "a calculated one from the Alexandria database"}, "ground_state": {"method": "r²SCAN", "program": "dft", "energy_above_hull_meV_per_atom": 130, "magnetic_order": "antiferromagnetic"}, "notes_on_the_results": {"notes": ["The plasma frequency is 2.21 eV at 12° from [10−1], 1.49 at 12° from [101] and 1.17 along b, with a root mean square of 1.68. On their own k-mesh, these sums have 0.26 states per eV and atom at the Fermi level.", "The resistivity times λ is 27.6 × 10⁻¹⁶ Ω m² at 19° from a, 49.8 at 19° from the normal to the ab plane and 73.9 along b, with a harmonic mean of 43.0.", "The remaining notes are on the crystal's structure and ground state.", "DFT often gives a metal weak moments that the real one lacks, so this one's may not be real."]}, "run_times": {"this_property": ["r²SCAN single point with band energies, 3 runs (14 atoms, 462 k-points, spin-polarised): from 52 s (bands at 221 k-points) to 72 s (bands at 617 k-points) on 16 vCPUs (AMD EPYC), summing to 3.0 min.", "BoltzTraP2, band interpolation and Boltzmann transport, 2 runs (14 atoms, 10 bands): 4 s (221 irreducible k-points) and 4 s (617 irreducible k-points) on 4 vCPUs (AMD EPYC).", "Together these used 49 vCPU-minutes."]}}